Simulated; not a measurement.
{"series": "AlN with n Sc on cation sites, in a cell of 48 formula units, stress-free", "what_changes": "the number n", "about": "These values are gathered from the members' own records, and the series may have further members that aren't given here. A pair of members is compared in the methods that have both. The methods disagree on it if two put it in opposite orders, each by more than any stated margin, and it's otherwise too close to tell if one is within that margin. Signs are counted likewise. A percentage is null where the mean size is within the margin. Agreement between methods doesn't show that they're right.", "quantities": [{"quantity": "the rock salt phase's energy over the wurtzite phase's, in meV per formula unit", "methods_and_checks": ["DFT, from structures that the learned potential PET-MAD proposed. Each semilocal functional has its own relaxations, and any other method is a single point on those of r²SCAN+rVV10. Rock salt's cations are always quasi-random. The nearest checks against measurements follow, for r²SCAN+rVV10. The dopant's share past which rock salt is lower than wurtzite, against where it first appears in films: 33% off on 4 values (mark 25%). This missed our marks. It's 49% against 35 to 40% in AlScN, 37% against 58% in ZnMgO, and 19% against 30% in AlCrN."], "members": [{"member": "n = 0 (Al48N48)", "r²SCAN+rVV10": 300.9, "r²SCAN": 342.2, "PBEsol": 208.7, "LDA": 194.0, "HSE06": 290.4, "RPA@r²SCAN": 313.4}, {"member": "n = 2 (Al46Sc2N48)", "r²SCAN+rVV10": 278.0, "r²SCAN": 320.0, "PBEsol": 186.0, "LDA": 170.3, "HSE06": 269.3}, {"member": "n = 4 (Al44Sc4N48)", "r²SCAN+rVV10": 250.6, "r²SCAN": 293.2, "PBEsol": 159.8, "LDA": 142.9, "HSE06": 244.3}, {"member": "n = 6 (Al42Sc6N48)", "r²SCAN+rVV10": 228.1, "r²SCAN": 271.3, "PBEsol": 138.7, "LDA": 120.9, "HSE06": 223.8}, {"member": "n = 8 (Al40Sc8N48)", "r²SCAN+rVV10": 206.4, "r²SCAN": 250.1, "PBEsol": 118.4, "LDA": 99.6, "HSE06": 204.3}, {"member": "n = 10 (Al38Sc10N48)", "r²SCAN+rVV10": 180.4, "r²SCAN": 224.7, "PBEsol": 94.3, "LDA": 74.1, "HSE06": 180.8}, {"member": "n = 12 (Al36Sc12N48)", "r²SCAN+rVV10": 157.7, "r²SCAN": 202.4, "PBEsol": 74.5, "LDA": 53.4, "HSE06": 160.3}, {"member": "n = 13 (Al35Sc13N48)", "r²SCAN+rVV10": 143.0, "r²SCAN": 188.0, "PBEsol": 61.6, "LDA": 39.8, "HSE06": 146.7}, {"member": "n = 14 (Al34Sc14N48)", "r²SCAN+rVV10": 127.6, "r²SCAN": 172.8, "PBEsol": 47.9, "LDA": 25.5, "HSE06": 132.7}, {"member": "n = 16 (Al32Sc16N48)", "r²SCAN+rVV10": 101.9, "r²SCAN": 147.4, "PBEsol": 26.4, "LDA": 3.3, "HSE06": 109.0}, {"member": "n = 18 (Al30Sc18N48)", "r²SCAN+rVV10": 74.3, "r²SCAN": 120.5, "PBEsol": 2.8, "LDA": -21.5, "HSE06": 83.8}, {"member": "n = 20 (Al28Sc20N48)", "r²SCAN+rVV10": 40.0, "r²SCAN": 86.4, "PBEsol": -26.6, "LDA": -51.7, "HSE06": 52.1}, {"member": "n = 22 (Al26Sc22N48)", "note": "The wurtzite phase isn't kept in LDA.", "r²SCAN+rVV10": 13.6, "r²SCAN": 59.7, "PBEsol": -47.5, "HSE06": 27.6}, {"member": "n = 24 (Al24Sc24N48)", "note": "The wurtzite phase isn't kept in PBEsol and LDA.", "r²SCAN+rVV10": -5.9, "r²SCAN": 39.4, "HSE06": 10.5}, {"member": "n = 28 (Sc28Al20N48)", "note": "No value, as the wurtzite phase flattened into the non-polar layered structure."}, {"member": "n = 32 (Sc32Al16N48)", "note": "No value, as the wurtzite phase flattened into the non-polar layered structure."}], "agreement": {"margin": 2.0, "all methods": {"on_each_member's_sign": {"agree": 10, "disagree": 4}, "on_each_pair's_order": {"agree": 91, "disagree": 0}}, "r²SCAN against r²SCAN+rVV10": {"on_each_member's_sign": {"agree": 13, "disagree": 1}, "on_each_pair's_order": {"agree": 91, "disagree": 0}, "mean_difference": 44.4, "mean_absolute_difference_as_percent_of_the_mean_size": 29.5, "mean_absolute_difference_in_changes_between_members_as_percent_of_their_mean_size": 1.6}, "HSE06 against r²SCAN+rVV10": {"on_each_member's_sign": {"agree": 13, "disagree": 1}, "on_each_pair's_order": {"agree": 91, "disagree": 0}, "mean_difference": 2.79, "mean_absolute_difference_as_percent_of_the_mean_size": 4.9, "mean_absolute_difference_in_changes_between_members_as_percent_of_their_mean_size": 8.7}, "PBEsol against r²SCAN+rVV10": {"on_each_member's_sign": {"agree": 11, "disagree": 2}, "on_each_pair's_order": {"agree": 78, "disagree": 0}, "mean_difference": -81.3, "mean_absolute_difference_as_percent_of_the_mean_size": 50.3, "mean_absolute_difference_in_changes_between_members_as_percent_of_their_mean_size": 10.8}, "LDA against r²SCAN+rVV10": {"on_each_member's_sign": {"agree": 10, "disagree": 2}, "on_each_pair's_order": {"agree": 66, "disagree": 0}, "mean_difference": -103.0, "mean_absolute_difference_as_percent_of_the_mean_size": 59.3, "mean_absolute_difference_in_changes_between_members_as_percent_of_their_mean_size": 5.9}}}, {"quantity": "the wurtzite phase's gap, in eV", "methods_and_checks": ["DFT, from structures that the learned potential PET-MAD proposed. Each semilocal functional has its own relaxations, and any other method is a single point on those of r²SCAN+rVV10. The gap counts a defect's level. The nearest checks against measurements follow. The HSE06 gap, against AlScN, AlBN, AlYN and ZnMgO films: 12% off on 13 values (mark 10%); the changes are 39% off; 7 of 8 go the right way. This missed our marks."], "members": [{"member": "n = 0 (Al48N48)", "r²SCAN+rVV10": 4.89, "r²SCAN": 4.9, "PBEsol": 4.11, "LDA": 4.42, "HSE06": 5.63, "G₀W₀@r²SCAN": 6.42}, {"member": "n = 2 (Al46Sc2N48)", "r²SCAN+rVV10": 4.84, "r²SCAN": 4.85, "PBEsol": 4.07, "LDA": 4.37, "HSE06": 5.57}, {"member": "n = 4 (Al44Sc4N48)", "r²SCAN+rVV10": 4.67, "r²SCAN": 4.69, "PBEsol": 4.01, "LDA": 4.11, "HSE06": 5.48}, {"member": "n = 6 (Al42Sc6N48)", "r²SCAN+rVV10": 4.57, "r²SCAN": 4.59, "PBEsol": 3.97, "LDA": 4.01, "HSE06": 5.41}, {"member": "n = 8 (Al40Sc8N48)", "r²SCAN+rVV10": 4.26, "r²SCAN": 4.28, "PBEsol": 3.74, "LDA": 3.73, "HSE06": 5.16}, {"member": "n = 10 (Al38Sc10N48)", "r²SCAN+rVV10": 4.15, "r²SCAN": 4.18, "PBEsol": 3.63, "LDA": 3.62, "HSE06": 5.03}, {"member": "n = 12 (Al36Sc12N48)", "r²SCAN+rVV10": 3.93, "r²SCAN": 3.97, "PBEsol": 3.43, "LDA": 3.4, "HSE06": 4.81}, {"member": "n = 13 (Al35Sc13N48)", "r²SCAN+rVV10": 3.92, "r²SCAN": 3.95, "PBEsol": 3.41, "LDA": 3.38, "HSE06": 4.8}, {"member": "n = 14 (Al34Sc14N48)", "r²SCAN+rVV10": 3.77, "r²SCAN": 3.8, "PBEsol": 3.28, "LDA": 3.24, "HSE06": 4.66}, {"member": "n = 16 (Al32Sc16N48)", "r²SCAN+rVV10": 3.7, "r²SCAN": 3.75, "PBEsol": 3.19, "LDA": 3.14, "HSE06": 4.58}, {"member": "n = 18 (Al30Sc18N48)", "r²SCAN+rVV10": 3.68, "r²SCAN": 3.73, "PBEsol": 3.17, "LDA": 3.1, "HSE06": 4.55}, {"member": "n = 20 (Al28Sc20N48)", "r²SCAN+rVV10": 3.56, "r²SCAN": 3.64, "PBEsol": 3.01, "LDA": 2.83, "HSE06": 4.43}, {"member": "n = 22 (Al26Sc22N48)", "note": "The wurtzite phase isn't kept in LDA.", "r²SCAN+rVV10": 3.23, "r²SCAN": 3.37, "PBEsol": 2.45, "HSE06": 4.07}, {"member": "n = 24 (Al24Sc24N48)", "note": "The wurtzite phase isn't kept in PBEsol and LDA.", "r²SCAN+rVV10": 2.78, "r²SCAN": 3.04, "HSE06": 3.6}, {"member": "n = 28 (Sc28Al20N48)", "note": "No value, as the wurtzite phase flattened into the non-polar layered structure."}, {"member": "n = 32 (Sc32Al16N48)", "note": "No value, as the wurtzite phase flattened into the non-polar layered structure."}], "agreement": {"margin": 0.03, "all methods": {"on_each_member's_sign": {"agree": 14, "disagree": 0}, "on_each_pair's_order": {"agree": 89, "disagree": 0, "too_close_to_tell": 2}}, "r²SCAN against r²SCAN+rVV10": {"on_each_member's_sign": {"agree": 14, "disagree": 0}, "on_each_pair's_order": {"agree": 89, "disagree": 0, "too_close_to_tell": 2}, "mean_difference": 0.0564, "mean_absolute_difference_as_percent_of_the_mean_size": 1.4, "mean_absolute_difference_in_changes_between_members_as_percent_of_their_mean_size": 8.6}, "HSE06 against r²SCAN+rVV10": {"on_each_member's_sign": {"agree": 14, "disagree": 0}, "on_each_pair's_order": {"agree": 89, "disagree": 0, "too_close_to_tell": 2}, "mean_difference": 0.845, "mean_absolute_difference_as_percent_of_the_mean_size": 21.1, "mean_absolute_difference_in_changes_between_members_as_percent_of_their_mean_size": 8.0}, "PBEsol against r²SCAN+rVV10": {"on_each_member's_sign": {"agree": 13, "disagree": 0}, "on_each_pair's_order": {"agree": 76, "disagree": 0, "too_close_to_tell": 2}, "mean_difference": -0.592, "mean_absolute_difference_as_percent_of_the_mean_size": 14.5, "mean_absolute_difference_in_changes_between_members_as_percent_of_their_mean_size": 20.0}, "LDA against r²SCAN+rVV10": {"on_each_member's_sign": {"agree": 12, "disagree": 0}, "on_each_pair's_order": {"agree": 64, "disagree": 0, "too_close_to_tell": 2}, "mean_difference": -0.549, "mean_absolute_difference_as_percent_of_the_mean_size": 13.2, "mean_absolute_difference_in_changes_between_members_as_percent_of_their_mean_size": 11.6}}}, {"quantity": "the barrier to uniform reversal by the layered hexagonal structure, in meV per formula unit", "methods_and_checks": ["DFT, from structures that the learned potential PET-MAD proposed. Each semilocal functional has its own relaxations, and any other method is a single point on those of r²SCAN+rVV10. A barrier is its top over the starting state, so it leaves out the larger climb from any lower structure on the way. Barriers have no measured values. The nearest checks against measurements follow, for r²SCAN+rVV10. The steepest slope of a uniform reversal's energy against its polarisation, in stress-free cells, against alloy films' coercive fields: 4.0 times as large on 9 values (mark 50%). This missed our marks. In clamped AlScN it's 6 times. Films switch by nuclei and moving walls. That slope's relative changes, against those of coercive fields: the changes are 39% off; 12 of 14 go the right way. This met our marks."], "members": [{"member": "n = 0 (Al48N48)", "r²SCAN+rVV10": 226.2, "r²SCAN": 234.8, "PBEsol": 194.5, "LDA": 194.1, "HSE06": 223.6, "RPA@r²SCAN": 243.0}, {"member": "n = 2 (Al46Sc2N48)", "r²SCAN+rVV10": 205.0, "r²SCAN": 213.7, "PBEsol": 172.6, "LDA": 171.1, "HSE06": 202.4}, {"member": "n = 4 (Al44Sc4N48)", "r²SCAN+rVV10": 182.9, "r²SCAN": 191.7, "PBEsol": 150.4, "LDA": 147.9, "HSE06": 180.4}, {"member": "n = 6 (Al42Sc6N48)", "r²SCAN+rVV10": 164.5, "r²SCAN": 173.4, "PBEsol": 131.9, "LDA": 128.5, "HSE06": 162.1}, {"member": "n = 8 (Al40Sc8N48)", "r²SCAN+rVV10": 149.4, "r²SCAN": 158.7, "PBEsol": 116.0, "LDA": 111.7, "HSE06": 146.9}, {"member": "n = 10 (Al38Sc10N48)", "r²SCAN+rVV10": 139.7, "r²SCAN": 149.1, "PBEsol": 105.4, "LDA": 100.5, "HSE06": 136.9}, {"member": "n = 12 (Al36Sc12N48)", "r²SCAN+rVV10": 117.4, "r²SCAN": 126.8, "PBEsol": 85.4, "LDA": 79.8, "HSE06": 115.3}, {"member": "n = 13 (Al35Sc13N48)", "r²SCAN+rVV10": 107.3, "r²SCAN": 116.7, "PBEsol": 76.3, "LDA": 70.5, "HSE06": 105.4}, {"member": "n = 14 (Al34Sc14N48)", "r²SCAN+rVV10": 102.2, "r²SCAN": 111.7, "PBEsol": 70.9, "LDA": 64.8, "HSE06": 100.2}, {"member": "n = 16 (Al32Sc16N48)", "r²SCAN+rVV10": 81.8, "r²SCAN": 91.2, "PBEsol": 52.7, "LDA": 46.0, "HSE06": 80.3}, {"member": "n = 18 (Al30Sc18N48)", "note": "Its own record lists a doubt. The free path reaches the same state as the route by the layered hexagonal structure over a lower top whose rows are also in step, so that band's barrier may be only an upper bound. The rest of the free path needn't be uniform, though.", "r²SCAN": 72.6, "PBEsol": 36.5, "LDA": 29.3, "HSE06": 62.3}, {"member": "n = 20 (Al28Sc20N48)", "note": "Its own record lists a doubt. The free path reaches the same state as the route by the layered hexagonal structure over a lower top whose rows are also in step, so that band's barrier may be only an upper bound. The rest of the free path needn't be uniform, though.", "r²SCAN": 53.7, "PBEsol": 20.8, "LDA": 13.5, "HSE06": 43.9}, {"member": "n = 22 (Al26Sc22N48)", "note": "The wurtzite phase isn't kept in LDA.", "r²SCAN+rVV10": 28.0, "r²SCAN": 36.5, "PBEsol": 7.4, "HSE06": 27.3}, {"member": "n = 24 (Al24Sc24N48)", "note": "The wurtzite phase isn't kept in PBEsol and LDA.", "r²SCAN+rVV10": 17.1, "r²SCAN": 24.9, "HSE06": 16.5}, {"member": "n = 28 (Sc28Al20N48)", "note": "No value, as the wurtzite phase flattened into the non-polar layered structure."}, {"member": "n = 32 (Sc32Al16N48)", "note": "No value, as the wurtzite phase flattened into the non-polar layered structure."}]}, {"quantity": "the barrier on the lowest free path found, in meV per formula unit", "methods_and_checks": ["DFT, from structures that the learned potential PET-MAD proposed. Each semilocal functional has its own relaxations, and any other method is a single point on those of r²SCAN+rVV10. A barrier is its top over the starting state, so it leaves out the larger climb from any lower structure on the way. On a free path the rows of atoms needn't reverse in step, so its barrier depends on the cell's size. The main method is r²SCAN+rVV10. The other methods have only the saddle that is highest in the main one. Barriers have no measured values. The nearest checks against measurements follow, for r²SCAN+rVV10. The steepest slope of a uniform reversal's energy against its polarisation, in stress-free cells, against alloy films' coercive fields: 4.0 times as large on 9 values (mark 50%). This missed our marks. In clamped AlScN it's 6 times. Films switch by nuclei and moving walls. That slope's relative changes, against those of coercive fields: the changes are 39% off; 12 of 14 go the right way. This met our marks."], "members": [{"member": "n = 0 (Al48N48)", "r²SCAN+rVV10": 95.0, "r²SCAN": 91.4, "PBEsol": 92.5, "LDA": 96.0, "HSE06": 92.0}, {"member": "n = 2 (Al46Sc2N48)", "r²SCAN+rVV10": 87.6, "r²SCAN": 84.1, "PBEsol": 85.5, "LDA": 88.9, "HSE06": 84.6}, {"member": "n = 4 (Al44Sc4N48)", "r²SCAN+rVV10": 83.0, "r²SCAN": 79.6, "PBEsol": 81.0, "LDA": 84.2, "HSE06": 79.9}, {"member": "n = 6 (Al42Sc6N48)", "r²SCAN+rVV10": 79.8, "r²SCAN": 76.4, "PBEsol": 77.8, "LDA": 81.0, "HSE06": 76.5}, {"member": "n = 8 (Al40Sc8N48)", "r²SCAN+rVV10": 76.8, "r²SCAN": 74.0, "PBEsol": 73.8, "LDA": 76.4, "HSE06": 73.7}, {"member": "n = 10 (Al38Sc10N48)", "r²SCAN+rVV10": 79.3, "r²SCAN": 75.9, "PBEsol": 76.1, "LDA": 79.3, "HSE06": 75.4}, {"member": "n = 12 (Al36Sc12N48)", "r²SCAN+rVV10": 75.2, "r²SCAN": 73.2, "PBEsol": 71.4, "LDA": 73.4, "HSE06": 72.3}, {"member": "n = 13 (Al35Sc13N48)", "r²SCAN+rVV10": 73.4, "r²SCAN": 70.8, "PBEsol": 70.0, "LDA": 72.3, "HSE06": 69.8}, {"member": "n = 14 (Al34Sc14N48)", "r²SCAN+rVV10": 69.9, "r²SCAN": 67.8, "PBEsol": 65.4, "LDA": 66.9, "HSE06": 66.5}, {"member": "n = 16 (Al32Sc16N48)", "r²SCAN+rVV10": 60.0, "r²SCAN": 58.1, "PBEsol": 56.9, "HSE06": 56.9}, {"member": "n = 18 (Al30Sc18N48)", "note": "Its rows are in step at its top. Its own record lists a doubt. In r²SCAN no saddle was found near the free path's top, so it has no value there.", "PBEsol": 30.8, "LDA": 23.7, "HSE06": 56.0}, {"member": "n = 20 (Al28Sc20N48)", "note": "Its rows are in step at its top. Its own record lists a doubt. In r²SCAN no saddle was found near the free path's top, so it has no value there.", "r²SCAN+rVV10": 37.7, "PBEsol": 14.6, "LDA": 8.1, "HSE06": 37.1}, {"member": "n = 22 (Al26Sc22N48)", "note": "The wurtzite phase isn't kept in LDA. Its own record lists a doubt. In r²SCAN no saddle was found near the free path's top, so it has no value there. The free path's top lies at 0.52 eV a cell in PET-MAD and 0.98 in r²SCAN+rVV10, where an atom has moved 0.18 Å from the path. So the search is a poor guide here, and it wasn't tested that this saddle still joins the two states.", "r²SCAN+rVV10": 21.0, "PBEsol": 2.7, "HSE06": 20.4}, {"member": "n = 24 (Al24Sc24N48)", "note": "The wurtzite phase isn't kept in PBEsol and LDA. Its own record lists a doubt. In r²SCAN no saddle was found near the free path's top, so it has no value there. The free path's top lies at 0.03 eV a cell in PET-MAD and 0.58 in r²SCAN+rVV10, where an atom has moved 0.16 Å from the path. So the search is a poor guide here, and it wasn't tested that this saddle still joins the two states.", "r²SCAN+rVV10": 12.8, "HSE06": 12.2}, {"member": "n = 28 (Sc28Al20N48)", "note": "No value, as the wurtzite phase flattened into the non-polar layered structure."}, {"member": "n = 32 (Sc32Al16N48)", "note": "No value, as the wurtzite phase flattened into the non-polar layered structure."}]}, {"quantity": "the polarisation that reverses by the layered hexagonal structure, in μC/cm²", "methods_and_checks": ["DFT, from structures that the learned potential PET-MAD proposed. Each semilocal functional has its own relaxations, and any other method is a single point on those of r²SCAN+rVV10. The nearest checks against measurements follow, for r²SCAN+rVV10. The polarisation, against the remanent one of AlScN, AlBN, AlYN, AlGdN, GaScN and ZnMgO films: 7% off on 15 values (mark 10%); the changes are 37% off; 6 of 6 go the right way. This met our marks."], "members": [{"member": "n = 0 (Al48N48)", "r²SCAN+rVV10": 135.0, "r²SCAN": 134.7, "PBEsol": 133.8, "LDA": 136.0}, {"member": "n = 2 (Al46Sc2N48)", "r²SCAN+rVV10": 132.4, "r²SCAN": 132.2, "PBEsol": 131.3, "LDA": 133.4}, {"member": "n = 4 (Al44Sc4N48)", "r²SCAN+rVV10": 129.3, "r²SCAN": 129.2, "PBEsol": 128.2, "LDA": 130.2}, {"member": "n = 6 (Al42Sc6N48)", "r²SCAN+rVV10": 126.8, "r²SCAN": 126.7, "PBEsol": 125.6, "LDA": 127.4}, {"member": "n = 8 (Al40Sc8N48)", "r²SCAN+rVV10": 123.4, "r²SCAN": 123.5, "PBEsol": 122.3, "LDA": 123.8}, {"member": "n = 10 (Al38Sc10N48)", "r²SCAN+rVV10": 120.7, "r²SCAN": 120.9, "PBEsol": 119.5, "LDA": 120.9}, {"member": "n = 12 (Al36Sc12N48)", "r²SCAN+rVV10": 116.9, "r²SCAN": 117.3, "PBEsol": 115.6, "LDA": 116.6}, {"member": "n = 13 (Al35Sc13N48)", "r²SCAN+rVV10": 116.1, "r²SCAN": 116.5, "PBEsol": 114.7, "LDA": 115.6}, {"member": "n = 14 (Al34Sc14N48)", "r²SCAN+rVV10": 114.4, "r²SCAN": 114.8, "PBEsol": 112.9, "LDA": 113.6}, {"member": "n = 16 (Al32Sc16N48)", "r²SCAN+rVV10": 110.5, "r²SCAN": 111.3, "PBEsol": 108.4, "LDA": 108.6}, {"member": "n = 18 (Al30Sc18N48)", "r²SCAN+rVV10": 107.9, "r²SCAN": 109.1, "PBEsol": 105.2, "LDA": 104.5}, {"member": "n = 20 (Al28Sc20N48)", "r²SCAN+rVV10": 102.5, "r²SCAN": 104.7, "PBEsol": 98.5, "LDA": 95.4}, {"member": "n = 22 (Al26Sc22N48)", "note": "The wurtzite phase isn't kept in LDA.", "r²SCAN+rVV10": 94.1, "r²SCAN": 97.1, "PBEsol": 84.2}, {"member": "n = 24 (Al24Sc24N48)", "note": "The wurtzite phase isn't kept in PBEsol and LDA.", "r²SCAN+rVV10": 79.3, "r²SCAN": 85.9}, {"member": "n = 28 (Sc28Al20N48)", "note": "No value, as the wurtzite phase flattened into the non-polar layered structure."}, {"member": "n = 32 (Sc32Al16N48)", "note": "No value, as the wurtzite phase flattened into the non-polar layered structure."}], "agreement": {"margin": 0.3, "all methods": {"on_each_member's_sign": {"agree": 14, "disagree": 0}, "on_each_pair's_order": {"agree": 91, "disagree": 0}}, "r²SCAN against r²SCAN+rVV10": {"on_each_member's_sign": {"agree": 14, "disagree": 0}, "on_each_pair's_order": {"agree": 91, "disagree": 0}, "mean_difference": 1.04, "mean_absolute_difference_as_percent_of_the_mean_size": 1.0, "mean_absolute_difference_in_changes_between_members_as_percent_of_their_mean_size": 9.9}, "PBEsol against r²SCAN+rVV10": {"on_each_member's_sign": {"agree": 13, "disagree": 0}, "on_each_pair's_order": {"agree": 78, "disagree": 0}, "mean_difference": -2.29, "mean_absolute_difference_as_percent_of_the_mean_size": 1.9, "mean_absolute_difference_in_changes_between_members_as_percent_of_their_mean_size": 14.0}, "LDA against r²SCAN+rVV10": {"on_each_member's_sign": {"agree": 12, "disagree": 0}, "on_each_pair's_order": {"agree": 66, "disagree": 0}, "mean_difference": -0.825, "mean_absolute_difference_as_percent_of_the_mean_size": 1.3, "mean_absolute_difference_in_changes_between_members_as_percent_of_their_mean_size": 19.9}}}]}